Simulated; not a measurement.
{"formula": "Er2Cu(SO4)2(TeO3)2", "space_group": "P-1", "property": "refractive index and optical absorption", "method": {"name": "r²SCAN by independent particles, moved to HSE06's gap, without excitons, local fields, phonons or spin–orbit coupling", "program": "our DFT code", "known_error": "We have no test on magnets or with 4f electrons held in the core, and in our tests on 54 other crystals with direct gaps over 1.2 eV, it missed the refractive index measured below the gap by 3% on average."}, "notes": ["The onsets share the error of HSE06's gap. In our tests on nine magnetic oxides of copper, HSE06's gap was always wider than the measured one, by 1.4 eV on average.", "The remaining notes are on the crystal's structure and ground state.", "Er is calculated as trivalent, with its 4f electrons held in the core, so their moment and levels are left out. Its PAW file is pslibrary's, regenerated with an added f projector that was set by agreement with VASP.", "The ground state's values with spin–orbit coupling are our DFT code's without it, plus the changes that VASP finds in r²SCAN, since our DFT code can't add it with our PAW files that hold 4f electrons in the core.", "r²SCAN can choose the wrong magnetic order, or give one to a crystal that really has none."], "caution": "Some of these results are doubtful; see the notes after them.", "values": {"refractive_index_at_long_wavelengths": 1.78, "electronic_permittivity": 3.15, "refractive_index_at_589_nm": 1.8, "refractive_index_at_589_nm_by_polarisation": {"at 34° from c": 1.74, "at 55° from b": 1.81, "at 7° from a": 1.83}, "birefringence_at_long_wavelengths": 0.086, "birefringence_at_589_nm": 0.094, "abbe_number": 57, "onset_of_direct_absorption_at_1_per_μm_eV": 4.7, "onset_above_band_gap_eV": 0.37, "onset_of_direct_absorption_at_10_per_μm_eV": 6.57, "direct_absorption_at_589_nm_per_μm": 0, "efficiency_of_an_ideal_solar_cell_0.5_μm_thick_by_direct_absorption_percent": 0.0}, "structure": {"cell": {"a": 5.139, "b": 7.79, "c": 8.068, "alpha": 62.44, "beta": 74.02, "gamma": 85.17}, "sites": [["Er", "2i", 0.0657, 0.2506, 0.5212], ["Cu", "1a", 0, 0, 0], ["Te", "2i", 0.4931, 0.726, 0.1545], ["S", "2i", 0.2581, 0.7466, 0.749], ["O", "2i", 0.1431, 0.7424, 0.9377], ["O", "2i", 0.1481, 0.5843, 0.7364], ["O", "2i", 0.176, 0.9226, 0.5923], ["O", "2i", 0.2517, 0.9275, 0.1588], ["O", "2i", 0.2507, 0.5581, 0.3902], ["O", "2i", 0.2709, 0.1874, 0.7534], ["O", "2i", 0.4446, 0.2603, 0.289]], "relaxed_in": "r²SCAN", "starting_structure": "a measured one from the Crystallography Open Database"}, "ground_state": {"method": "r²SCAN", "program": "our DFT code", "energy_above_hull_meV_per_atom": 0, "magnetic_order_without_4f_moments": "antiferromagnetic"}, "notes_on_the_results": {"notes": ["Every transition is moved up by 2.70 eV, which makes the least direct gap 4.36 eV, as in HSE06. The band gap in HSE06 is 4.34 eV, and without phonons nothing is absorbed between the two.", "The transition across r²SCAN's least direct gap is forbidden or nearly so: its Kane energy 2|p|²/m is under 0.01 eV. No transition at that point up to 3.0 eV higher has a mean Kane energy of 1 eV.", "Direct absorption that is under 1 per μm, but can still matter in a thick piece, begins at the least direct gap of 4.36 eV.", "Some polarisation reaches 1 per μm at 4.69 eV, but from 4.82 to 5.46 eV none does, and only at 6.61 eV do they all. The first polarisation lies at 5° from a and the last at 21° from b, 85° apart. In between, the strongest absorption falls back to 0.00 per μm, at 4.87 eV.", "Up to 11 eV, the mean ε₂, smoothed, has peaks of 0.18 at 4.8 eV, 0.75 at 6.7 eV and 3.1 at 8.6 eV.", "The shift exceeds the gap that it corrects, so the strength of the absorption near the edge is uncertain. Where that absorption is strong, the index is uncertain too, even at long wavelengths. In a magnet one shift for all transitions is crude, and those within an ion's own shell, which colour many such crystals, are missing. If p, d or f levels of Te form a band edge, spin–orbit coupling mixes them, which can brighten a weak or forbidden transition, though not one that parity forbids, and can shrink the spread between polarisations. The 4f electrons of Er are held in the core, so every transition from or to them is missing, and the real crystal can absorb light below these onsets.", "A weaker band lies below the main absorption, and the onset at 1 per μm may be either's.", "The remaining notes are on the crystal's structure and ground state.", "Without a U, the gap in r²SCAN of a compound with moments on an open d shell can be several times too narrow."]}, "run_times": {"this_property": ["Our DFT code, HSE06 single point with band energies (42 atoms, 18 k-points, bands at 7 k-points, spin-polarised): 20 min on 32 vCPUs (AMD EPYC).", "Our DFT code, r²SCAN single point with independent-particle optics, 2 runs (42 atoms, 96 k-points, spin-polarised): 1.9 min (1 k-point for the optics, 79 empty bands) and 81 min (140 empty bands) on 16 vCPUs (AMD EPYC).", "Together these used 33 vCPU-hours."]}}